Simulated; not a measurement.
{"formula": "InSiSe3", "space_group": "P-31m", "property": "phonon spectrum", "method": {"name": "harmonic phonons by finite displacements in r²SCAN+rVV10", "program": "The DFT code for the forces and phonopy 4.13 for the interpolation, with our own scripts for the force constants and sums", "known_error": "In our tests of r²SCAN on insulators without moments, the highest optical frequency at Γ, without any longitudinal shift, was typically 1.3% from the measured one (91 crystals) and the entropy at 298 K 1.2% (62), with nine in ten within about 6 and 4%, but one soft polar mode was 30% too low."}, "notes": ["The force constants are from frozen waves at 4 distinct wavevectors, on a superlattice that is at least 13 Å across.", "The LO–TO splitting is from Born charges and ε∞ found by perturbation theory with r²SCAN.", "The sums over the modes are given whether or not the crystal survives to each temperature, and leave out anharmonicity and thermal expansion.", "An instability between the calculated wavevectors could be missed, as could a weak one to a uniform strain.", "The Debye temperature is that of a Debye spectrum with the same mean frequency, and can lie far from the usual one, which rests on the sound waves.", "The dispersion's lines are in the reciprocal axes of the conventional cell, and run from Γ up to the wave that doubles the primitive cell. A point with * is interpolated, which is least sure for the lowest branches, and can make a real mode imaginary. At ζ = 0 the longitudinal modes have their shift for that direction.", "The remaining notes are on the crystal's structure and ground state.", "The gap in r²SCAN+rVV10 is typically 20 to 30% too narrow, by our tests."], "structure": {"cell": {"a": 6.519, "c": 6.788}, "sites": [["In", "2c", "1/3", "2/3", 0], ["Si", "2e", 0, 0, 0.1677], ["Se", "6k", 0.3362, 0, 0.2608]], "relaxed_in": "r²SCAN+rVV10", "starting_structure": "a calculated one, made by putting other elements into a structure from the Materials Project or the Crystallography Open Database and relaxing it with the learned potential PET-OMat"}, "values": {"has_imaginary_modes": false, "highest_frequency_cm-1": 545, "optical_frequencies_at_gamma_cm-1": [50, 80, 80, 100, 100, 109, 109, 110, 129, 129, 137, 146, 146, 147, 154, 154, 159, 167, 167, 200, 211, 300, 413, 413, 415, 415, 544], "frequencies_at_zone_boundary_cm-1": {"A": [20, 20, 40, 52, 74, 74, 104, 104, 109, 109, 118, 125, 125, 135, 144, 144, 150, 154, 154, 155, 170, 170, 209, 209, 305, 413, 413, 415, 415, 542], "M": [44, 46, 63, 71, 78, 86, 98, 103, 104, 112, 118, 127, 134, 137, 139, 142, 150, 151, 156, 158, 175, 176, 180, 210, 290, 417, 422, 429, 435, 545], "L": [46, 50, 66, 69, 79, 86, 92, 99, 109, 113, 116, 124, 136, 137, 142, 144, 145, 150, 159, 159, 169, 172, 185, 209, 293, 419, 422, 429, 433, 545]}, "dispersion_cm-1": {"(ζ, 0, 0)": {"ζ = 0": [0, 0, 0, 50, 80, 80, 100, 107, 109, 109, 110, 129, 137, 145, 146, 146, 147, 154, 159, 167, 167, 170, 200, 211, 300, 413, 413, 415, 434, 544], "ζ = 1/4*": [18, 40, 52, 61, 84, 85, 95, 102, 107, 114, 117, 124, 130, 136, 137, 148, 151, 152, 158, 164, 173, 173, 192, 211, 294, 415, 418, 423, 435, 545], "ζ = 1/2": [44, 46, 63, 71, 78, 86, 98, 103, 104, 112, 118, 127, 134, 137, 139, 142, 150, 151, 156, 158, 175, 176, 180, 210, 290, 417, 422, 429, 435, 545]}, "(ζ, ζ, 0)": {"ζ = 0": [0, 0, 0, 50, 80, 80, 100, 107, 109, 109, 110, 129, 137, 145, 146, 146, 147, 154, 159, 167, 167, 170, 200, 211, 300, 413, 413, 415, 434, 544], "ζ = 1/3*": [49, 49, 60, 74, 74, 78, 100, 100, 110, 114, 123, 123, 134, 139, 139, 143, 143, 156, 156, 162, 172, 172, 181, 210, 289, 420, 420, 433, 433, 545], "ζ = 1/2": [44, 46, 63, 71, 78, 86, 98, 103, 104, 112, 118, 127, 134, 137, 139, 142, 150, 151, 156, 158, 175, 176, 180, 210, 290, 417, 422, 429, 435, 545]}, "(0, 0, ζ)": {"ζ = 0": [0, 0, 0, 50, 80, 80, 100, 100, 109, 109, 111, 129, 129, 137, 146, 146, 147, 154, 154, 159, 167, 167, 208, 211, 303, 413, 413, 415, 415, 544], "ζ = 1/4*": [14, 14, 28, 51, 77, 77, 102, 102, 109, 109, 114, 127, 127, 136, 145, 145, 149, 154, 154, 157, 168, 168, 208, 210, 304, 413, 413, 415, 415, 543], "ζ = 1/2": [20, 20, 40, 52, 74, 74, 104, 104, 109, 109, 118, 125, 125, 135, 144, 144, 150, 154, 154, 155, 170, 170, 209, 209, 305, 413, 413, 415, 415, 542]}}, "density_of_states": {"bin_width_cm-1": 40, "percent_of_modes": [3, 13, 21, 26, 14, 4, 0, 3, 0, 0, 13, 0, 0, 3]}, "mean_frequency_cm-1": 182, "mean_frequency_by_element_cm-1": {"In": 106, "Si": 372, "Se": 144}, "debye_temperature_of_the_mean_frequency_K": 350, "widest_gap_cm-1": 108, "branch_groups": [{"branches": 24, "range_cm-1": [0, 211], "kinetic_energy_percent": {"Se": 70, "In": 25}}, {"branches": 1, "range_cm-1": [289, 305], "kinetic_energy_percent": {"Si": 59, "Se": 40}}, {"branches": 4, "range_cm-1": [413, 435], "kinetic_energy_percent": {"Si": 83, "Se": 17}}, {"branches": 1, "range_cm-1": [542, 545], "kinetic_energy_percent": {"Si": 98}}], "zero_point_energy_meV_per_atom": 33.9, "vibrational_free_energy_meV_per_atom": {"50 K": 33, "100 K": 28, "200 K": 8, "298 K": -24, "600 K": -162, "1000 K": -403}, "vibrational_entropy_J_per_K_mol_atoms": {"50 K": 4.7, "100 K": 13.2, "200 K": 26.1, "298 K": 34.9, "600 K": 51.5, "1000 K": 64.1}, "isochoric_heat_capacity_J_per_K_mol_atoms": {"50 K": 8.5, "100 K": 15.8, "200 K": 21.0, "298 K": 22.9, "600 K": 24.4, "1000 K": 24.7}, "isochoric_specific_heat_at_298_K_J_per_g_K": 0.301, "mean_on_site_force_constant_N_per_m": {"In": 95, "Si": 262, "Se": 123}, "rms_displacement_along_one_axis_at_298_K_Å": {"In": 0.121, "Si": 0.102, "Se": 0.109}, "rms_displacement_along_one_axis_at_0_K_Å": {"In": 0.043, "Si": 0.049, "Se": 0.044}, "rms_displacement_by_axis_at_298_K_Å": {"In": {"c": 0.153, "perpendicular to c": 0.101}, "Si": {"c": 0.124, "perpendicular to c": 0.09}, "Se": {"c": 0.128, "perpendicular to c": 0.099}}}, "ground_state": {"method": "r²SCAN+rVV10", "program": "dft", "energy_above_hull_meV_per_atom": 0, "magnetic_order": "none"}, "notes_on_the_results": {"notes": ["The optical frequencies at Γ are without the shift of the longitudinal modes, which takes none above the highest.", "The zone's boundary is listed only where a wave doubles the cell. The softest mode there has 59% of its kinetic energy on Se and 33% on In, and moves the atoms mostly perpendicular to c."]}, "run_times": {"this_property": ["r²SCAN+rVV10 single point (10 atoms, 192 k-points): 16 s on 4 vCPUs (AMD EPYC).", "r²SCAN+rVV10 single point, 30 runs: from 14 s (10 atoms, 192 k-points) to 78 s (20 atoms, 96 k-points) on 16 vCPUs, summing to 17 min.", "r²SCAN DFPT permittivity and Born charges with their ground state (10 atoms, 4×4×4 k-mesh, 6×6×6 k-mesh for the density and further k-points of its own for the field's response): 51 s on 16 vCPUs (AMD EPYC).", "phonopy, phonon spectrum and thermal properties from given force constants (10 atoms): 3 s on 4 vCPUs (AMD EPYC).", "phonopy, phonon density of states from given force constants (10 atoms): 2 s on 4 vCPUs (AMD EPYC).", "phonopy, phonon dispersion from given force constants (10 atoms): 2 s on 4 vCPUs (AMD EPYC).", "Together these used 4.7 vCPU-hours."]}}